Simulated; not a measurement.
{"property": "core-level binding energies and their shifts (XPS)", "surface": "bare monoclinic HfO₂(-111)", "species": "TaF5 (tantalum pentafluoride), after a reaction on the surface. It is split into F4Ta (bonded to the surface's Hf and O) and F (bonded to the surface's Hf). Within the adsorbate 1 Ta–F bond opened.", "structure_from": "r²SCAN+rVV10 in our DFT code relaxed it, after a search with a learned potential. That search was for the whole adsorbate and met this product on the way, so other products may lie lower, and the barrier to it wasn't calculated. In that functional it lies at -4.12 eV from the clean slab and the free adsorbate.", "series": ["Core levels of the products of the adsorption of compounds of Ta on bare monoclinic HfO₂(-111), changing the ligands", "Core levels of the products of the adsorption of TaF5 on bare oxides, changing the oxide", "Core levels of the products of the adsorption of TaF5 on monoclinic HfO₂(-111), changing how the surface is ended"], "slab": "The slab was cut from the bulk crystal, with 3 trilayers, of which the lowest is held. Its back is bare and relaxed. Here its cell has 72 O, 36 Hf, Ta and 5 F in all, on 1.31 nm², which makes 0.76 of the added species per nm².", "definition": "A binding energy is the energy that takes one electron out of that atom's core shell, with the other electrons relaxed and the nuclei held, as in the main line of an X-ray photoelectron spectrum (XPS). It counts from the clean face's vacuum level, with the substrate's own lines held where they are on the clean face, as spectra are aligned in practice. A measured spectrum counts from the sample's Fermi level, and so lies several eV lower, so it's the distances between the lines here, the substrate's included, that compare with one. A shift is this line less the other, so that a positive one is a higher binding energy. Its initial-state part is the change in the depth of the shell's Kohn–Sham level without a hole, and its final-state part is the rest, which is negative where the hole is better screened. Satellites, multiplets and vibrations are left out.", "method": "Plane-wave PAW DFT in VASP 6.6.1, in r²SCAN, HSE06 and PBEsol, all on that one structure, with a cutoff of 450 eV, real-space projectors, Gaussian smearing of 0.05 eV, the Γ point, and the Coulomb kernel cut off across the vacuum. The PAW files are O, Hf_sv_GW, Ta_pv and F. Each energy is the difference of two self-consistent total energies, with and without the hole (ΔSCF). The hole is spherical and has no spin, and the rest of the core is frozen. The runs have no spin. The electron leaves the slab. Our own classical correction turns the thin slab, with a hole in every cell, into a thick solid with one hole. It treats the hole as a charge in a layered dielectric (after Komsa and Pasquarello, Phys. Rev. Lett. 110, 095505, 2013), whose permittivity is the slab's own answer to a field in r²SCAN. With a hole the bands' fillings are held, with few or no empty bands, so VASP's warnings of too few bands and of their order are expected. The energy is minimised until a step gains under 3 meV, or for at most 16 steps (twice, if those still gain over 30), in PBEsol from the ground state's orbitals, and then in each other functional from the last one's. That aims at the state which grows out of the ground state, though where the hole pulls an empty level down, electrons can drift into it. Charges are Bader's, from critic2, and count the hole's own. They're only a rough guide to a shift, since a hole makes its atom's basin swell, and the border between two atoms of one element moves easily. So a species' gain of Bader electrons overstates what the hole draws from the slab, most of all where its atom is bonded to the surface. A bond here is a distance within about 0.4 Å of the sum of two covalent radii.", "scale": "The calculation gives only differences, so each functional is made to match one measured line of each element, which no shift depends on: Ta 4f7/2 at 21.6 eV from the Fermi level in tantalum (as given by the X-Ray Data Booklet), with HSE06 made to match r²SCAN on TaCl5 gas instead; F 1s at 694.31 eV in HF gas (as given by Beach, 1985); O 1s at 539.9 eV in H2O gas (as given by Ozaki et al., 2016); Hf 4f7/2 at 14.2 eV from the Fermi level in hafnium (as given by the X-Ray Data Booklet), with HSE06 made to match r²SCAN on HfCl4 gas instead. ", "known_errors": "Our lab check was on OH, water and small molecules on oxides, half of them on TiO₂. r²SCAN missed 14 measured shifts between two lines of one element in one sample by 0.30 eV on average, or 11% of their mean size (HSE06 by 0.31 eV and PBEsol by 0.29 eV), and by 1.1 at most, and had the right sign in 14 of the 14 of 0.2 eV or more. It missed 4 distances between lines of unlike elements by 0.34 eV on average, or 0.16% (HSE06 by 0.26 eV and PBEsol by 0.53 eV), and by 0.5 at most. That met our own marks. It had no case like this one, with such a species on this sort of substrate, so these values' errors may be larger. A transition metal's own line in a compound is less sure: r²SCAN missed 6 measured shifts of Ti, Cr, Fe and Co between gases by 0.45 eV on average, or 18% (HSE06 by 0.30 eV). The scale of Ta and Hf is set in a metallic crystal, and carries over to other materials less well. On such scales r²SCAN's binding energies of gases were off from measurements by -0.1 to +0.1 eV for Sn, -1.2 to -0.3 eV for Ti, -1.1 to -0.3 eV for Cr, +0.3 to +0.4 eV for Fe and +0.2 to +0.9 eV for Co (at most 0.3%), and no other element was tested. A distance between such a line and another element's has that error too, and shifts between like compounds should be surer. On the molecules by which we chose the PAW files, r²SCAN's shifts differed on average from those of all-electron PySCF, whose whole core relaxes, by 0.19 eV for Ta (6%; 3 molecules; 0.07 eV in the final-state part alone), 0.03 eV for F (3%; 8 molecules; 0.01 eV in the final-state part alone), 0.03 eV for O (2%; 8 molecules; 0.05 eV in the final-state part alone) and 0.04 eV for Hf (2%; 3 molecules; 0.25 eV in the final-state part alone). In tests on a few insulators and semiconductors, a line moved by 0.03 eV on average and 0.16 at most with the holes twice as far apart, at the same coverage (21 holes, in PBEsol); by 0.03 eV on average and 0.10 at most with a thicker slab (9 holes, in PBEsol); by 0.01 eV on average and 0.08 at most with a finer k-mesh (15 holes, in PBEsol); by 0.03 eV on average and 0.13 at most with a cutoff of 600 eV and exact projectors (9 holes, in r²SCAN). Between our thin slabs of one compound, the distance of the substrate's own lines from each other varies by up to about 0.4 eV (0.7 in SrTiO₃). No shift of a surface species from a free molecule was checked against measurements, and such a one also has the error of the face's vacuum level. The lines are for this coverage, and include the field of the species in the other cells. In three PBEsol tests outside metals, a quarter of the coverage moved a line by 0.14 to 0.37 eV, or 14 to 27% of the species' change to the vacuum level. A line also depends on its structure: bonds 0.02 Å shorter moved one molecule's Hf 4f by 0.22 eV.", "substrate": {"about": "Its own lines are of a hole on one atom near the clean slab's middle, which is only 4 Å under its outermost atoms, moved by their initial-state shifts to the mean of that element's atoms there.", "binding_energy_eV": {"Hf 4f7/2": {"r²SCAN": 21.57, "HSE06": 21.54, "PBEsol": 21.24}, "O 1s": {"r²SCAN": 535.48, "HSE06": 535.48, "PBEsol": 535.65}}, "standard_deviation_of_those_atoms'_levels_in_r²SCAN_eV": {"Hf": 0.1, "O": 0.33}, "electronic_permittivity_in_the_slab's_middle_in_r²SCAN": 4.5, "change_of_the_vacuum_level_from_the_clean_face's_in_r²SCAN_eV": 0.9}, "lines": [{"line": "Ta 4f7/2", "atom": "Ta1", "which_is": "Ta in F4Ta, bonded to 4 F, and to 3 O of the surface", "atoms_like_it_with_itself": 1, "bond_lengths_ang": {"F": [1.85, 1.89, 2.0, 2.13], "surface O": [1.91, 2.02, 2.54]}, "height_over_the_clean_face's_outermost_heavy_atom_ang": 1.1, "binding_energy_eV": {"r²SCAN": 32.53, "HSE06": 32.62, "PBEsol": 31.93}, "shifts": [{"from": "free TaF5's Ta bonded to 5 F", "eV": {"r²SCAN": -3.45, "HSE06": -3.52, "PBEsol": -3.4}, "initial-state_part_in_r²SCAN_eV": -1.31, "final-state_part_in_r²SCAN_eV": -2.14}], "in_r²SCAN": {"bader_charge_without_and_with_the_hole_e": [3.02, 2.94], "species'_gain_of_bader_electrons_with_the_hole": 0.64, "correction_for_the_hole's_images_already_included_eV": 2.43}}, {"line": "F 1s", "atom": "F2", "which_is": "F, bonded to Hf of the surface", "atoms_like_it_with_itself": 1, "bond_lengths_ang": {"surface Hf": [1.91]}, "height_over_the_clean_face's_outermost_heavy_atom_ang": 0.7, "binding_energy_eV": {"r²SCAN": 689.19, "HSE06": 689.1, "PBEsol": 689.22}, "shifts": [{"from": "free TaF5's F bonded to Ta (the mean of 5 such atoms, at 693.10 eV in r²SCAN, which lie from 692.56 to 693.46)", "eV": {"r²SCAN": -3.91, "HSE06": -4.02, "PBEsol": -3.86}, "initial-state_part_in_r²SCAN_eV": -2.37, "final-state_part_in_r²SCAN_eV": -1.54}], "in_r²SCAN": {"bader_charge_without_and_with_the_hole_e": [-0.7, 0.04], "species'_gain_of_bader_electrons_with_the_hole": 0.23, "correction_for_the_hole's_images_already_included_eV": 2.38}}, {"line": "F 1s", "atom": "F3", "which_is": "F in F4Ta, bonded to Ta, and to Hf of the surface", "atoms_like_it_with_itself": 1, "bond_lengths_ang": {"Ta": [2.13], "surface Hf": [2.08]}, "height_over_the_clean_face's_outermost_heavy_atom_ang": 1.1, "binding_energy_eV": {"r²SCAN": 690.34, "HSE06": 690.31, "PBEsol": 690.36}, "shifts": [{"from": "free TaF5's F bonded to Ta (the mean of 5 such atoms, at 693.10 eV in r²SCAN, which lie from 692.56 to 693.46)", "eV": {"r²SCAN": -2.76, "HSE06": -2.81, "PBEsol": -2.72}, "initial-state_part_in_r²SCAN_eV": -1.23, "final-state_part_in_r²SCAN_eV": -1.53}], "in_r²SCAN": {"bader_charge_without_and_with_the_hole_e": [-0.71, 0.01], "species'_gain_of_bader_electrons_with_the_hole": 0.25, "correction_for_the_hole's_images_already_included_eV": 2.46}}, {"line": "F 1s", "atom": "F4", "which_is": "F in F4Ta, bonded to Ta, and to Hf of the surface", "atoms_like_it_with_itself": 1, "bond_lengths_ang": {"Ta": [2.0], "surface Hf": [2.2]}, "height_over_the_clean_face's_outermost_heavy_atom_ang": 1.1, "binding_energy_eV": {"r²SCAN": 690.73, "HSE06": 690.71, "PBEsol": 690.7}, "shifts": [{"from": "free TaF5's F bonded to Ta (the mean of 5 such atoms, at 693.10 eV in r²SCAN, which lie from 692.56 to 693.46)", "eV": {"r²SCAN": -2.37, "HSE06": -2.41, "PBEsol": -2.38}, "initial-state_part_in_r²SCAN_eV": -0.86, "final-state_part_in_r²SCAN_eV": -1.51}], "in_r²SCAN": {"bader_charge_without_and_with_the_hole_e": [-0.71, 0.01], "species'_gain_of_bader_electrons_with_the_hole": 0.28, "correction_for_the_hole's_images_already_included_eV": 2.44}}, {"line": "F 1s", "atom": "F5", "which_is": "F in F4Ta, bonded to Ta", "atoms_like_it_with_itself": 2, "bond_lengths_ang": {"Ta": [1.89]}, "height_over_the_clean_face's_outermost_heavy_atom_ang": 1.6, "binding_energy_eV": {"r²SCAN": 689.99, "HSE06": 689.96, "PBEsol": 690.0}, "shifts": [{"from": "free TaF5's F bonded to Ta (the mean of 5 such atoms, at 693.10 eV in r²SCAN, which lie from 692.56 to 693.46)", "eV": {"r²SCAN": -3.11, "HSE06": -3.16, "PBEsol": -3.08}, "initial-state_part_in_r²SCAN_eV": -1.59, "final-state_part_in_r²SCAN_eV": -1.52}], "in_r²SCAN": {"bader_charge_without_and_with_the_hole_e": [-0.66, 0.04], "species'_gain_of_bader_electrons_with_the_hole": 0.28, "range_of_the_like_atoms'_initial-state_shifts_from_this_one_eV": [0.0, 0.27], "correction_for_the_hole's_images_already_included_eV": 2.55}}, {"line": "O 1s", "atom": "O6", "which_is": "surface O bonded to 3 Hf, and to Ta of the species", "atoms_like_it_with_itself": 2, "bond_lengths_ang": {"Hf": [2.11, 2.15, 2.2], "species Ta": [2.54]}, "height_over_the_clean_face's_outermost_heavy_atom_ang": -1.0, "binding_energy_eV": {"r²SCAN": 535.54, "HSE06": 535.55, "PBEsol": 535.69}, "shifts": [{"from": "the substrate's own line", "eV": {"r²SCAN": 0.06, "HSE06": 0.07, "PBEsol": 0.04}, "initial-state_part_in_r²SCAN_eV": -0.06, "final-state_part_in_r²SCAN_eV": 0.12}], "in_r²SCAN": {"bader_charge_without_and_with_the_hole_e": [-1.34, -0.82], "range_of_the_like_atoms'_initial-state_shifts_from_this_one_eV": [0.0, 0.12], "correction_for_the_hole's_images_already_included_eV": 2.24}}, {"line": "Hf 4f7/2", "atom": "Hf7", "which_is": "surface Hf bonded to 6 O, and to F of the species", "atoms_like_it_with_itself": 3, "bond_lengths_ang": {"O": [2.04, 2.05, 2.08, 2.15, 2.2, 2.21], "species F": [2.2]}, "height_over_the_clean_face's_outermost_heavy_atom_ang": -1.1, "binding_energy_eV": {"r²SCAN": 21.64, "HSE06": 21.62, "PBEsol": 21.29}, "shifts": [{"from": "the substrate's own line", "eV": {"r²SCAN": 0.07, "HSE06": 0.08, "PBEsol": 0.06}, "initial-state_part_in_r²SCAN_eV": -0.1, "final-state_part_in_r²SCAN_eV": 0.17}], "in_r²SCAN": {"bader_charge_without_and_with_the_hole_e": [2.65, 2.8], "range_of_the_like_atoms'_initial-state_shifts_from_this_one_eV": [-0.04, 0.13], "correction_for_the_hole's_images_already_included_eV": 2.22}}, {"line": "O 1s", "atom": "O8", "which_is": "surface O bonded to 2 Hf, and to Ta of the species", "atoms_like_it_with_itself": 1, "bond_lengths_ang": {"Hf": [2.1, 2.24], "species Ta": [1.91]}, "height_over_the_clean_face's_outermost_heavy_atom_ang": 0.1, "binding_energy_eV": {"r²SCAN": 535.86, "HSE06": 535.89, "PBEsol": 535.99}, "shifts": [{"from": "the substrate's own line", "eV": {"r²SCAN": 0.37, "HSE06": 0.4, "PBEsol": 0.33}, "initial-state_part_in_r²SCAN_eV": 0.08, "final-state_part_in_r²SCAN_eV": 0.29}], "in_r²SCAN": {"bader_charge_without_and_with_the_hole_e": [-1.21, -0.74], "correction_for_the_hole's_images_already_included_eV": 2.37}}], "agreement_of_the_functionals": {"shifts_whose_sign_they_agree_on": 6, "shifts_whose_sign_they_disagree_on": 0, "other_shifts_within_0.1_eV_of_zero_in_one_or_more": 2, "their_mean_span": "0.08 eV, or 4% of the shifts' mean size"}, "clean_face's_top_atoms'_binding_energies_in_r²SCAN_eV": ["O bonded to 2 Hf, 0.0 Å deep: 534.35", "Hf bonded to 6 O, 1.4 Å deep: 21.67", "O bonded to 3 Hf, 0.5 Å deep: 535.17", "Hf bonded to 7 O, 1.4 Å deep: 21.33", "O bonded to 4 Hf, 2.2 Å deep: 535.37", "O bonded to 3 Hf, 1.0 Å deep: 535.04", "O bonded to 3 Hf, 2.5 Å deep: 535.28"], "structure": {"about": "In Å, with z along the outward normal. The atoms with lines are numbered, and the rest of the species and the slab's nearest atoms follow.", "cell_ang": [[11.87, 0.0, 0.0], [-4.945, 11.033, 0.0], [0.0, 0.0, 22.0]], "atoms": ["Ta1 0.00 0.00 0.00", "F2 -3.63 0.85 -0.37", "F3 -0.93 1.91 0.05", "F4 -0.77 -1.84 -0.01", "F5 1.58 -0.88 0.55", "O6 0.89 -1.26 -2.02", "Hf7 -1.19 -1.99 -2.16", "O8 1.10 1.19 -1.01", "F -0.47 0.23 1.78", "Hf -3.71 0.62 -2.26", "O -1.32 0.06 -1.52", "O -1.13 -2.17 -4.19", "O -2.42 -3.51 -1.54", "O 0.05 -3.66 -2.11", "Hf -0.62 2.25 -1.98", "Hf 2.12 0.33 -2.64", "Hf 1.95 -3.06 -2.50", "O -3.16 -1.33 -2.89", "O 3.15 -1.49 -3.24", "O 0.39 1.29 -3.50", "O 0.71 3.77 -2.02", "O -1.72 4.06 -1.60", "O -4.84 2.43 -2.37", "O -5.65 0.08 -2.21", "O 3.87 0.30 -1.54", "O 3.03 2.29 -3.03", "O 1.57 -3.13 -4.56", "O -2.40 2.08 -3.09", "Hf -1.26 -5.32 -1.97", "Hf -4.26 -3.28 -2.48", "Hf -2.88 -1.28 -5.04"]}, "run_times": ["the ground state of a slab in VASP, in PBEsol and then r²SCAN and then HSE06, with its answer to a field (114 atoms): 3,311 s on 16 vCPUs (AMD EPYC).", "a core hole of a slab in VASP, in PBEsol and then r²SCAN and then HSE06, 8 runs (114 atoms): 1,517 to 2,400 s each on 16 vCPUs (AMD EPYC, Intel Xeon)."]}